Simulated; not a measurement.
{"formula": "Ir2Zn3Al8", "space_group": "Cmmm", "property": "Mössbauer parameters", "of": {"nucleus": "193Ir"}, "method": {"name": "r²SCAN", "program": "dft", "known_error": "These runs use's own PAW data, which differ from the ground state's."}, "notes": ["Spin–orbit coupling is left out, which can move the gradients at and beside Ir. In our tests it moved some heavy elements' by next to nothing, and Bi's in Bi₂Se₃ by over half."], "structure": {"cell": {"a": 8.295, "b": 12.044, "c": 4.296}, "sites": [["Ir", "4i", 0, 0.221, 0], ["Zn", "2a", 0, 0, 0], ["Zn", "4h", 0.2922, 0, 0.5], ["Al", "4j", 0, 0.1187, 0.5], ["Al", "4j", 0, 0.3385, 0.5], ["Al", "8p", 0.2204, 0.3665, 0]], "relaxed_in": "r²SCAN", "starting_structure": "a calculated one from the Alexandria database"}, "values": {"sites": {"Ir": {"isomer_shift_mm_per_s": 0.95, "quadrupole_splitting_mm_per_s": -1.75, "Vzz_1e21_V_per_m2": -10.4, "asymmetry": 0.76, "Vzz_axis": "along c"}}}, "ground_state": {"method": "r²SCAN", "program": "dft", "energy_above_hull_meV_per_atom": 61, "magnetic_order": "none"}, "notes_on_the_results": {"notes": ["The parameters are for atoms at rest. Velocities are for the γ ray of 73 keV. The splitting has the sign of eQVzz, for the ground level's tabulated quadrupole moment Q of +751 mb (Stone, IAEA, INDC(NDS)-0833, 2021).", "By Löwdin's projections in the DFT code, Ir's d orbitals hold 8.31 electrons, and dxy + dx²−y² − (dxz + dyz)/2 − dz² is −0.01, with z along the axis of Vzz. These counts move charge from anions to cations, so they compare only between sites with like neighbours, and to about 0.03 electron. A positive imbalance makes Vzz more positive, but uneven p orbitals, which aren't counted, often outweigh it.", "The isomer shift is against Ir metal, from the density at the nucleus by a straight line that is fitted to the measured shifts of 7 sites. So few sites make the known error itself unsure, and five of them are complex ions, which we calculated in salts of our own choice."]}, "run_times": {"this_property": ["r²SCAN single point with electric field gradients (13 atoms, 864 k-points): 43 s on 4 vCPUs (Intel Xeon).", "r²SCAN single point with electric field gradients on a coarser k-mesh as a check (13 atoms, 384 k-points): 18 s on 4 vCPUs (Intel Xeon).", "r²SCAN single point (13 atoms, 384 k-points): 11 s on 16 vCPUs (Intel Xeon).", "Together these used 7.0 vCPU-minutes."]}}